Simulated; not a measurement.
{"formula": "TiMnIrGa", "space_group": "I-4m2", "property": "magnetic ordering temperature, exchange couplings and magnons", "method": {"name": "r²SCAN linear response, with a classical Monte Carlo", "program": "The DFT code and UppASD 6.0.2"}, "notes": ["The spins are turned slightly, with all the electrons free to relax, and the energy is mapped on E = −Σ J e·e over pairs of unit vectors, so a positive J favours parallel spins.", "The Curie–Weiss temperature is much rougher than an ordering temperature, and can have the wrong sign where couplings compete.", "A coupling's neighbours are the number of such pairs that an atom of its first site has, on average.", "With the same couplings, quantum spins S would have mean-field and Curie–Weiss temperatures (S + 1)/S times as large as these classical ones.", "The values leave out spin–orbit coupling.", "The remaining notes are on the crystal's structure and ground state.", "r²SCAN can choose the wrong magnetic order, or give one to a crystal that really has none."], "caution": "Some of these results are doubtful; see the notes after them.", "values": {"neel_temperature_K": 478, "mean_field_temperature_K": 631, "curie_weiss_temperature_K": -866, "model_keeps_the_order": true, "magnon_bandwidth_meV": 101, "fastest_magnon_speed_km_per_s": 43, "mean_spins_with_what_they_induce_μB": {"Mn": 4.11}, "chief_couplings": [{"pair": "Mn–Mn", "distance_Å": 4.29, "neighbours": 8, "spins": "half opposed", "J_meV": -18.0}, {"pair": "Mn–Mn", "distance_Å": 4.44, "neighbours": 4, "spins": "opposed", "J_meV": -20.0}, {"pair": "Mn–Mn", "distance_Å": 5.85, "neighbours": 2, "spins": "opposed", "J_meV": -14.1}, {"pair": "Mn–Mn", "distance_Å": 6.28, "neighbours": 4, "spins": "parallel", "J_meV": 9.0}, {"pair": "Mn–Mn", "distance_Å": 7.34, "neighbours": 8, "spins": "parallel", "J_meV": 1.1}, {"pair": "Mn–Mn", "distance_Å": 7.61, "neighbours": 8, "spins": "parallel", "J_meV": -0.9}, {"pair": "Mn–Mn", "distance_Å": 7.61, "neighbours": 8, "spins": "opposed", "J_meV": -0.4}, {"pair": "Mn–Mn", "distance_Å": 8.58, "neighbours": 8, "spins": "opposed", "J_meV": -1.1}]}, "structure": {"cell": {"a": 4.442, "c": 5.847}, "sites": [["Ti", "2a", 0, 0, 0], ["Mn", "2c", 0, 0.5, 0.25], ["Ir", "2d", 0, 0.5, 0.75], ["Ga", "2b", 0, 0, 0.5]], "relaxed_in": "r²SCAN", "starting_structure": "a calculated one from the Open Quantum Materials Database"}, "ground_state": {"method": "r²SCAN", "program": "dft", "energy_above_hull_meV_per_atom": 28, "magnetic_order": "antiferromagnetic"}, "notes_on_the_results": {"notes": ["In this calculation it is an insulator, with a gap of 0.14 eV. That is judged on a k-mesh, between whose points so narrow a gap may close.", "All of one atom's couplings add up to: Mn +162 meV. In such a sum each counts as positive where it favours this order. The model fades them out between 7 and 14 Å, and each sum is of the faded ones, though the chief couplings are given whole. In the model, parallel spins lie 193 meV per spin above this order, with the structure held.", "In the model this order is stable against every small turn, so no spiral, canting or other order lies lower. But the DFT code, with all the couplings that its k-mesh gives and none faded out, warned that the order is unstable. So it is doubtful that the order holds, though the model keeps it.", "Couplings that oppose this order cancel 33% of those that favour it. The Monte Carlo's figure is sensitive to errors in that share.", "The magnons are from linear spin-wave theory without anisotropy. The lowest branch's long waves travel at up to 21 km/s. Another branch, with little or no gap, reaches 43 km/s, by the same theory in our own scripts. The second is taken as the magnons' speed.", "The response is on a k-mesh of 147 points, with a smearing of 0.05 eV. The DFT code warned that this smearing is too wide for a gap on that mesh, so the couplings may be far from those at 0 K.", "For Cr, Mn, Fe and Ni, r²SCAN's couplings are usually too strong (judging by Alaei et al., arXiv:2504.15764). Classical spins order too low, which partly hides that in the temperature.", "The remaining notes are on the crystal's structure and ground state.", "The crystal's relaxation began in space group F-43m with 4 atoms in the primitive cell, and didn't keep that symmetry.", "Calculated moments can open a gap as narrow as this crystal's in one that is really a metal, as r²SCAN's do in TaSe₂, though a real gap may also be wider."]}, "run_times": {"this_property": ["r²SCAN single point (16 atoms, 75 k-points, spin-polarised, light settings): 20 s on 4 vCPUs (AMD EPYC).", "r²SCAN single point with exchange couplings (16 atoms, 147 k-points, spin-polarised): 12 min on 16 vCPUs (Intel Xeon).", "UppASD, classical Heisenberg Monte Carlo temperature scan with the model's ground state and spin waves (4 spins and 384 couplings per cell, supercells of some thousands of spins): 2.7 min on 2 vCPUs (AMD EPYC).", "Together these used 3.2 vCPU-hours."]}}